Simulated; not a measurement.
{"formula": "Hf2Ni2Be15", "space_group": "R-3m", "property": "orbital make-up of the electronic states", "method": {"name": "r²SCAN, with Löwdin's projections of the states", "program": "our DFT code", "known_error": "In our tests on 61 crystals, our DFT code and VASP agreed within 0.05 eV on a centre and 1 point on a share nine times in ten, but another choice of orbitals often changes a share by 10 to 60% of itself, and typically moves a centre by 0.1 eV, or by 0.3 for an early metal's d and 0.7 for a metal's p."}, "notes": ["Our DFT code projects the states on free atoms' orbitals, made orthogonal by Löwdin's method, and our own script averages over energy, so counts and shares are approximate.", "A shell's centre is the mean energy of the middle 80% of its filled states, over all its element's atoms, and its marks are the means around their 10% and 90% points. Its count includes its share of the bonds, so a formally empty shell has one too.", "Energies are from the Fermi level, and states are counted down to −12 eV, or −17 for Hf 5d. A shell may have gaps between its marks, so its centre is a mean and needn't be a level. Weight in a distant band can pull a mark far out, and the centre too.", "Densities of states are of both spins, and are converged to about 5%, except beside narrow peaks and in dips. Those at the Fermi level are averaged over about 0.1 eV, so beside a steep edge they take in its tail.", "These states are calculated without spin–orbit coupling, which would split Hf 5d."], "caution": "Some of these results are doubtful; see the notes after them.", "structure": {"cell": {"a": 7.535, "c": 11.005}, "sites": [["Hf", "6c", 0, 0, 0.3431], ["Ni", "6c", 0, 0, 0.1058], ["Be", "9d", 0.5, 0, 0.5], ["Be", "18f", 0.2815, 0, 0], ["Be", "18h", 0.1662, 0.8338, 0.1758]], "relaxed_in": "r²SCAN", "starting_structure": "a calculated one from the Open Quantum Materials Database"}, "values": {"filled_shells": {"Hf 5d": {"electrons_per_atom": 2.9, "centre_eV": -2.11, "lower_mark_eV": -5.5, "upper_mark_eV": -0.3}, "Ni 3d": {"electrons_per_atom": 8.7, "centre_eV": -2.31, "lower_mark_eV": -3.9, "upper_mark_eV": -0.8}}, "states_at_the_fermi_level_per_eV_per_atom": 0.28, "mean_states_per_eV_per_atom_in_ranges_from_the_fermi_level": {"−1.5 to 0 eV": 0.43, "−0.3 to 0 eV": 0.41, "0 to 0.3 eV": 0.23, "0 to 1.5 eV": 0.19}, "shares_at_the_fermi_level_percent": {"Hf 5d": 23, "Ni 3d": 23, "the rest": 54}, "states_at_the_fermi_level_per_eV_per_atom_of_its_element": {"Hf 5d": 0.62, "Ni 3d": 0.61}}, "ground_state": {"method": "r²SCAN", "program": "our DFT code", "energy_above_hull_meV_per_atom": 15, "magnetic_order": "none"}, "notes_on_the_results": {"notes": ["Within 1.5 eV of the Fermi level the density of states, per eV and atom and averaged over about 0.1 eV, is highest (0.64) at the lower end of that range. Within 1.5 eV of the Fermi level it is lowest (0.14) at +1.25 eV.", "The rest of the states lies in shells that aren't named, such as most elements' outer s, or in no orbital, as between the atoms. At the Fermi level it is so large that the named shells are a poor description. Most metals' empty p shells aren't projected on, so their neighbours' counts and shares take in part of that weight."]}, "run_times": {"this_property": ["Our DFT code, r²SCAN single point with density of states (19 atoms, 7×7×7 k-mesh, 12×12×12 k-mesh for the density of states): 23 s on 16 vCPUs (Intel Xeon)."]}}